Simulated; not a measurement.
{"kind": "the pinning of a ferroelectric domain wall by a point defect", "material": "Hf₀.₅Zr₀.₅O₂ (ordered, in planes that alternate along c)", "phase": "the polar orthorhombic phase (Pca2₁), with its long axis a, its polar and spacer layers of oxygen stacked along b, and its polar axis c. Its non-polar parent is taken as the cubic fluorite", "condition": "on its own relaxed lattice", "wall": "180° wall on (010), with the tetragonal pattern kept and the polar layers in register", "domains": "B is A under the operation (−a,b,−c) about a cation's site of the cubic fluorite. The tetragonal pattern is the oxygen columns' alternating shift along a.", "route": "As the wall moves, each oxygen stays within its own tetrahedron of cations.", "defect": "Al in place of Hf paired with a vacancy of O, with a charge of +1", "site": "at (0, 0, 0) and (−0.25, −0.25, −0.25) of the non-polar parent's cell. The oxygen's site has 3 cation neighbours in A and 3 in B", "method": "Plane-wave PAW DFT at 0 K, with no applied field and no zero-point energy, in our DFT code, whose builds are named with the runs below. The main method is r²SCAN+rVV10, on whose forces the structures were relaxed. The periodic cell has 216 sites and two walls, and is 45 Å long. Its vectors are held at the clean cell's, midway through a step. The defect repeats every 7.3 Å along the wall, one to 53 Å², and every energy is for that area. A uniform background balances its charge, with no correction. Its images make a charged sheet, whose field can attract a wall that is more polarisable than a domain. One wall was put at 4 places, 5.0 Å apart. At each, the defect began on its own site, wherever the switching had carried that, and its diffusion wasn't searched. Deep in a domain the defect lies 13.3 Å or more from either wall. Each time DFT relaxed it, the learned potential PET-MAD then relaxed 11 shaken copies, and DFT tried the lowest other forms that it found, and those from the wall's other places, if any. PET-MAD also relaxed up to 21 starts each time with one nearby oxygen moved by about 1 Å. DFT tried up to three low forms from those, and any like forms from the other places, short of a hop, which lowered none of the structures. Switching carries one part of the defect along, and a wall that leaves it behind wasn't calculated. A wall's stated distance leaves out any slide or lean of under a fifth of a step. At its lowest place, the host's moves and any empty site count from a clean cell whose wall lies only about there, which can shift them by 0.1 Å or more. A climbing elastic band joins each place to the next. It began on the clean wall's path, and on another too where PET-MAD found a lower one from other orders of the moving rows. The values in r²SCAN, PBEsol, LDA and HSE06 are single points on the main method's structures, stretched to each one's own lattice, which tend to agree better than separate relaxations would. At this wall the LDA can favour the form halfway through a step, where it usually has no point. So its barriers, which count from a band's ends, can lie far under its highest climbs, as they did by 21 to 69% in three alloys that are rich in Zr. VASP 6.6.1 repeated the main method's points, with its own PAW potentials at 600 eV. Our DFT code's energies are on a shifted 2×2×1 k-mesh, at a cutoff of 540 eV (510 in HSE06). Its search for lower electronic states was on for each of those points, which were closed shells, without spin.", "numerical_checks": "For 55 cases in AlN, GaN and ZnO, a cell of 1.5 or 2 times the area, with longer columns, changed 54 bindings by 0.012 eV on average (7% of their mean size, and 0.15 eV at most, though some under 0.04 eV rose by half or more), and one by 0.22 eV, or 46% (GaN's N vacancy with a charge of +3, which took another form in the wider cell). But the barrier through the defect, less the clean wall's, fell in 46 of the 47 that have one, on average by about 100% of its mean size, and in nine enough to change its sign. For three defects in PbTiO₃, at 2.25 times the area, those two changes were 27% and 87%. For six at HfO₂'s Pbca wall, at twice the area, they were 7% and 104%, and for a charged vacancy the second changed sign. At another of HfO₂'s (010) walls three bindings fell by 8 to 38%, most for a charged vacancy that had held the wall partway through a step. So barriers, and such bindings, hold only for the cell that is named. Other walls of fluorites, and the niobates, hadn't been compared so. In 16 cases VASP's bindings on the same structures differed by 4% on average. Three times as many shaken copies changed none of 15 defects in AlN, HfO₂ and PbTiO₃ by over 1 meV, but shakes can miss a lower form altogether. Only fluorites can have had such starts, and the method says if they did. ", "series": ["The 180° wall on (010), with the tetragonal pattern kept and the polar layers in register, moving so that each oxygen stays within its own tetrahedron of cations, in Hf₀.₅Zr₀.₅O₂ (ordered, in planes that alternate along c), on its own relaxed lattice, with a defect at (0, 0, 0) and (−0.25, −0.25, −0.25) of the non-polar parent's cell, in a supercell of 216 sites, changing the defect", "The 180° wall on (010), with the tetragonal pattern kept and the polar layers in register, moving so that each oxygen stays within its own tetrahedron of cations, with Al in place of a cation paired with a vacancy of O, with a charge of +1, at (0, 0, 0) and (−0.25, −0.25, −0.25) of the non-polar parent's cell, in a supercell of 216 sites, changing the crystal"], "lab_check": "No measured wall energy, barrier or binding energy was found for HfO₂ or ZrO₂, so these values are unchecked. Of the first twelve 180° walls calculated in Hf₀.₅Zr₀.₅O₂, the main method's lowest is the one that is locally Pbca, which is the one that has been imaged (PMC8814215). That is a weak test, since earlier calculations agree. A preprint's line scans find more La at two of HfO₂'s walls than in the domains (arXiv:2603.15041), and our mark, set beforehand, was that La paired with a vacancy binds by over 0.05 eV at more than half of the walls. It does so at four of the six that were calculated, one of them by only 0.07 eV, and the other two give no binding, since the vacancy hops. That too is weak, as it tests only a sign, and our rule for telling a hop was settled after those runs.", "doubts": ["Some of these results are doubtful; see the notes after them."], "frame": "The wall lies in the xy plane, with the domain A above it and B below, and a step moves it upwards, so that B grows. From the non-polar parent, A's cations are shifted against its anions towards +x, and B's towards −x, and at a 90° wall both towards +z as well. A row is a line of atoms along x.", "meanings": "The binding energy is how far the lowest of the wall's places lies below the defect deep in the domain that it prefers. It's about zero or negative for a defect that repels the wall. It's counted from the named site, and another may be far lower even in a domain. The highest climb is the largest rise from any place to a later one as the wall passes, where steps beyond those calculated are taken to have the clean barrier.", "binding_energy_eV": {"r²SCAN+rVV10": 0.925, "r²SCAN": 0.833, "PBEsol": 0.843, "LDA": 0.958, "HSE06": 0.81, "r²SCAN+rVV10 in VASP": 0.918}, "energy_deep_in_B_less_that_deep_in_A_eV": {"r²SCAN+rVV10": -0.647, "r²SCAN": -0.612, "PBEsol": -0.638, "LDA": -0.682, "HSE06": -0.575, "r²SCAN+rVV10 in VASP": -0.675}, "clean_wall's_barrier_eV": {"r²SCAN+rVV10": 0.141, "r²SCAN": 0.158, "PBEsol": 0.127, "LDA": 0.08, "HSE06": 0.145, "r²SCAN+rVV10 in VASP": 0.156}, "highest_climb_to_pass_the_defect_upwards_and_downwards_eV": {"r²SCAN+rVV10": [1.066, 1.714], "r²SCAN": [0.991, 1.603], "PBEsol": [0.97, 1.608], "LDA": [1.037, 1.72], "HSE06": [0.956, 1.531], "r²SCAN+rVV10 in VASP": [1.074, 1.749]}, "agreement": "The methods agree on the sign of the defect's binding energy to the wall, and span 15% of the largest value. The methods agree on the sign of the highest climb to pass the defect, in the harder direction, less the clean wall's barrier, and span 16% of the largest value.", "as_the_wall_passes": {"states": ["defect deep in A", "wall 1.0 Å above the pair's middle", "defect deep in B"], "energies_eV": {"r²SCAN+rVV10": [0.0, -1.573, -0.647], "r²SCAN": [0.0, -1.445, -0.612], "PBEsol": [0.0, -1.481, -0.638], "LDA": [0.0, -1.64, -0.682], "HSE06": [0.0, -1.385, -0.575], "r²SCAN+rVV10 in VASP": [0.0, -1.593, -0.675]}}, "in_r²SCAN+rVV10": {"clean_wall_energy_mJ_per_m2": 368, "single_domain": {"lattice_Å": {"a": 5.251, "b": 5.039, "c": 5.063}, "change_of_polarisation_as_the_wall_passes_by_Berry_phases_µC_per_cm2": 107.8}, "deep_in_A": {"Al in place of Hf": {"distances_to_the_nearest_counter_ions_Å": [1.83, 1.83, 1.84, 1.85, 2.43, 2.51, 2.75, 3.52], "Bader_charge": 2.59}, "a vacancy of O": {"distances_of_the_nearest_counter_ions_from_the_empty_site_Å": [2.16, 2.24, 2.42, 3.09]}, "from_the_first_part_to_the_second_Å": [-1.8, -1.88, -1.66], "furthest_move_of_a_host_atom": "O, by 0.90 Å"}, "deep_in_B": {"Al in place of Hf": {"distances_to_the_nearest_counter_ions_Å": [1.82, 1.84, 1.86, 1.88, 2.26, 2.52, 2.97, 3.47], "Bader_charge": 2.59}, "a vacancy of O": {"distances_of_the_nearest_counter_ions_from_the_empty_site_Å": [2.22, 2.27, 2.36, 3.19]}, "from_the_first_part_to_the_second_Å": [-0.75, -2.02, -0.96], "furthest_move_of_a_host_atom": "O, by 0.62 Å"}, "at_the_lowest_of_the_wall's_places": {"Al in place of Hf": {"distances_to_the_nearest_counter_ions_Å": [1.82, 1.84, 1.84, 1.85, 2.5, 2.5, 2.79, 3.57], "Bader_charge": 2.58}, "a vacancy of O": {"distances_of_the_nearest_counter_ions_from_the_empty_site_Å": [2.19, 2.29, 2.3, 2.64]}, "from_the_first_part_to_the_second_Å": [-1.14, -1.6, -1.18], "furthest_move_of_a_host_atom": "O, by 0.47 Å"}}, "from_the_last_filled_level_to_the_first_empty_one_on_the_k-mesh_deep_in_A_deep_in_B_and_at_the_lowest_place_eV": {"about": "The charged sheet bends the bands across this cell, which can narrow these by 1 eV or more, and in a squat cell its images can widen them. So they're neither the crystal's gap nor a lone defect's level.", "r²SCAN+rVV10": [3.75, 3.59, 3.77], "HSE06": [4.8, 4.63, 4.82], "with_the_walls_and_no_defect": {"r²SCAN+rVV10": 4.5, "HSE06": 5.62}}, "structure_in_r²SCAN+rVV10": {"about": "The atoms within 3.9 Å of the first-named part of the defect at the lowest of the wall's places, in Å from it.", "atoms": ["Al 0.000 0.000 0.000", "O 0.941 -0.894 -1.277", "O 1.204 0.971 0.991", "O -1.190 -1.123 0.851", "O -1.064 0.989 -1.151", "O -1.316 1.495 1.515", "O 1.390 -1.647 1.275", "O 1.516 1.785 -1.515", "Zr 2.398 -0.081 2.474", "Zr 2.416 0.083 -2.484", "Zr 2.443 2.496 0.141", "Zr -2.386 2.554 0.142", "Zr -2.502 -0.141 2.451", "Hf -0.018 -2.517 2.457", "O 0.628 -0.700 3.440", "Zr -2.571 0.181 -2.501", "Hf -0.058 2.592 -2.543", "O -1.191 -1.132 -3.360", "Hf 0.103 -2.698 -2.610", "O -3.499 -0.898 -1.047", "Zr 2.677 -2.697 0.142", "Zr -2.620 -2.755 0.141", "Hf -0.137 2.841 2.614"]}, "notes_on_the_results": {"doubts": ["Deep in A the defect shifted 2 of the rows beside it by over a third of a reversal.", "At 3 of its places the flat wall was no minimum, and all or part of it moved with no barrier.", "The wall rested on only one side of the defect, so no band passes it, and the highest climb is only an estimate from the clean barrier."]}, "run_times": ["r²SCAN+rVV10 relaxation of the unit cell in our DFT code, with starts or steps proposed by the learned potential PET-MAD, and its Berry phases (12 atoms): 55 s on 8 vCPUs (AMD EPYC).", "r²SCAN+rVV10 relaxations and elastic bands of a clean wall in our DFT code, with starts or steps proposed by the learned potential PET-MAD (108 atoms): 3,581 s on 8 vCPUs (AMD EPYC).", "r²SCAN+rVV10 single points in our DFT code, with a search for lower electronic states (108 atoms): 784 s on 8 vCPUs (AMD EPYC).", "r²SCAN+rVV10 relaxations and elastic bands of the clean wall in the defect's cell, in our DFT code, with starts or steps proposed by the learned potential PET-MAD (216 atoms): 1,965 s on 32 vCPUs (AMD EPYC).", "r²SCAN+rVV10 relaxations of the defect with the wall at one place, in our DFT code, with starts or steps proposed by the learned potential PET-MAD, 6 runs (215 atoms): 556 to 2,432 s each on 16 vCPUs (AMD EPYC, Intel Xeon).", "r²SCAN+rVV10 relaxations in our DFT code, where the defect's forms at the wall's places differed, from each other's (215 atoms): 3,470 s on 16 vCPUs (Intel Xeon).", "a search by the learned potential PET-MAD for forms of the defect with one anion moved far, and r²SCAN+rVV10 relaxations in our DFT code of any low ones, 6 runs: 232 to 335 s each on 16 vCPUs (AMD EPYC, Intel Xeon).", "r²SCAN+rVV10 single points in our DFT code, with a search for lower electronic states, 2 runs (215 to 216 atoms): 677 to 1,004 s each on 16 vCPUs (AMD EPYC).", "r²SCAN relaxation of the unit cell in our DFT code, with starts or steps proposed by the learned potential PET-MAD, and its Berry phases (12 atoms): 61 s on 8 vCPUs (AMD EPYC).", "r²SCAN single points in our DFT code, with a search for lower electronic states, 2 runs (215 to 216 atoms): 723 to 987 s each on 16 vCPUs (AMD EPYC).", "PBEsol relaxation of the unit cell in our DFT code, with starts or steps proposed by the learned potential PET-MAD, and its Berry phases (12 atoms): 62 s on 8 vCPUs (AMD EPYC).", "PBEsol single points in our DFT code, with a search for lower electronic states, 2 runs (215 to 216 atoms): 309 to 329 s each on 16 vCPUs (Intel Xeon).", "LDA relaxation of the unit cell in our DFT code, with starts or steps proposed by the learned potential PET-MAD, and its Berry phases (12 atoms): 55 s on 8 vCPUs (AMD EPYC).", "LDA single points in our DFT code, with a search for lower electronic states, 2 runs (215 to 216 atoms): 239 to 366 s each on 16 vCPUs (AMD EPYC, Intel Xeon).", "HSE06 relaxation of the unit cell in our DFT code, with starts or steps proposed by the learned potential PET-MAD (12 atoms): 60 s on 8 vCPUs (AMD EPYC).", "HSE06 single points in our DFT code, with a search for lower electronic states (216 atoms): 147 s on one H200.", "HSE06 single points in our DFT code, with a search for lower electronic states (215 atoms): 2,658 s on 32 vCPUs (Intel Xeon)."]}